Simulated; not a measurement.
{"formula": "NdScO3", "space_group": "Pnma", "property": "an insulator's quasiparticle gap, as photoemission measures it", "method": {"name": "G₀W₀, starting from the crystal as relaxed in r²SCAN", "program": "dft", "settings": {"start": "PBE"}, "as_run": ["G₀W₀ from PBE, by the DFT code, on the structure that r²SCAN relaxed in the DFT code, with the screening's full dependence on frequency and without spin–orbit coupling or phonons."], "by_quantity": ["band gap, least direct gap: G₀W₀ from PBE"], "in_general": "One step of many-body perturbation theory corrects a starting functional's band edges for screened exchange and correlation. Excitons, phonons and spin–orbit coupling, which usually lower absorption edges, are left out. Started from r²SCAN it averaged 0.1 eV above 24 simple solids' measured gaps, and started from HSE06 0.3, scattering by 0.2. From r²SCAN, shallow filled d levels left gaps too narrow, by 1.4 eV in CuCl and 0.5 in ZnO, probably partly because our basis is incomplete. The DFT code calculates the quasiparticle levels. Our own scripts extrapolate them in plane waves and k-points, interpolate the corrections onto the crystal's denser bands, and for heavy atoms may estimate spin–orbit coupling from its effect in r²SCAN.", "caveats": ["One step of GW depends on its start. From PBE it usually leaves gaps too narrow, most with shallow filled d levels, or where it more than doubles PBE's gap.", "Our PAW files hold the 4f electrons of Nd in the core, as those of a trivalent ion, so its 4f moments and levels are left out unless a method treats that shell by name."]}, "notes": ["G₀W₀ from PBE, by the DFT code, on the structure that r²SCAN relaxed in the DFT code, with the screening's full dependence on frequency and without spin–orbit coupling or phonons.", "The 4f electrons of Nd are held in the core, so this is the gap between the other bands, and any 4f level inside it is missed. There is no harder PAW file with that core, so every run has the usual one for Nd."], "structure": {"cell": {"a": 5.8, "b": 8.02, "c": 5.579}, "sites": [["Nd", "4c", 0.0562, 0.25, 0.4844], ["Sc", "4a", 0, 0, 0], ["O", "4c", 0.4602, 0.25, 0.6081], ["O", "8d", 0.2002, 0.5572, 0.6991]], "relaxed_in": "r²SCAN", "starting_structure": "a measured one from the Crystallography Open Database"}, "values": {"band_gap_by_G₀W₀_from_PBE_in_eV": 6.72, "least_direct_gap_by_G₀W₀_from_PBE_in_eV": 6.72, "excess_of_the_least_direct_gap_over_the_band_gap_by_G₀W₀_from_PBE_in_eV": 0}, "notes_on_the_results": {"notes": ["Band gap by G₀W₀: 6.72 eV, direct, at Γ. Other k-points, in another valley or along a flat band, lie so near an edge in energy that whether the gap is direct is too close to tell. Taken at face value, the conduction band is 0.05 eV higher at a point near k = (0.2, 0, 0.2) than at Γ. Here k is in the reciprocal axes of the conventional cell.", "In PBE, G₀W₀'s two edge states lie 4.39 eV apart. With bare exact exchange in place of PBE's exchange and correlation they would lie 16.6 eV apart, so screening takes back 9.9 eV. The quasiparticles' weights Z are 0.76 at the top and 0.79 at the bottom.", "Convergence: 32 k-points, with the screening and the empty bands cut off at 100 eV, give an unconverged 6.45 eV. Extrapolating the mesh, from 8 and 32 points, changes that by 0.00 eV. Extrapolating the basis, by runs with harder PAW files and cutoffs of up to 260 eV on a coarser mesh, and by a remainder that is fitted to higher cutoffs in small cells, changes it by +0.26 eV. The numerical error is about ±0.07 eV, mostly from the basis."], "on_the_method": {"caveats": ["The numerical error is about ±0.07 eV, mostly from the basis."], "uncertainty_of_the_calculation": {"band gap": "0.07 eV"}}}, "run_times": {"this_calculation": ["G₀W₀@PBE quasiparticle energies with their ground state, 4 runs (20 atoms): from 86 s (2 k-points, 669 bands, 100 eV screening cutoff) to 11 min (2 k-points, 1,329 bands, 165 eV screening cutoff) on 4 vCPUs, summing to 19 min.", "G₀W₀@PBE quasiparticle energies with their ground state, 2 runs (20 atoms): 4.5 min (2 k-points, 2,550 bands, 260 eV screening cutoff) and 15 min (32 k-points, 669 bands, 100 eV screening cutoff) on 16 vCPUs (AMD EPYC).", "r²SCAN single point with band energies (20 atoms, 36 k-points, bands at 6 k-points): 13 s on 4 vCPUs (Intel Xeon).", "Together these used 6.4 vCPU-hours."]}}